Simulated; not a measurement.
{"formula": "Mg7NiO8", "space_group": "P4/mmm", "property": "barrier to an atom's migration", "of": {"atom": "O", "mechanism": "interstitial", "path": "the easiest that leads in all three directions"}, "method": {"name": "r²SCAN+U (U = 2.4 eV on Ni) in a supercell, on paths from nudged elastic bands in the learned potential PET-OMat", "program": "The DFT code, with UPET 0.3.1 and ASE 3.30 for the paths", "known_error": "For insulators' own interstitials we have compared only four barriers with measurements, and plain r²SCAN was 0.2 to 0.4 eV too low for F in three fluorites, and 0.06 for Ag in AgBr; the highest of those barriers is about 1.0 eV; none of those tests was on a magnet."}, "notes": ["The barrier is the least energy, above the lowest form of one isolated interstitial, at which the hops that were found join into one network in three directions. The energy to make the interstitial, its binding to other defects, and zero-point motion are left out.", "The supercell has 64 atoms and repeats every 8.4 Å, with the crystal's lattice held. The supercell is neutral, but its interstitial may pass charge to the crystal's bands, and a real one may be charged.", "The potential's own figures, the hops' lengths and the size corrections come from structures that the learned potential PET-OMat relaxed and DFT didn't. The potential was trained on PBE.", "Each energy has its own size correction, for the strain between the defect and its periodic copies, which the potential finds in a cell of 320 atoms.", "The limiting hop is that of DFT's path, and needn't be the one that sets the potential's own barrier.", "The search follows a limited number of forms and hops, and can miss a lower path.", "Fixed settings of the search for hops, unless a run says otherwise: BFGS relaxes the defect's forms to 0.015 eV/Å or for 150 steps, whichever comes first. Each hop is first relaxed halfway along, in up to 5 of the roomiest ways past the atoms in between. Only hops that may bear on a barrier, and a few more, get a band, by one of those ways. Another way gets one only if its middle lies below that band's top, so a lower way can be missed. A band starts with 5 to 9 images between its ends, and has springs of 1 eV/Å² and the improved tangent. FIRE moves it to 0.3 eV/Å or for 25 steps, and then, with its top image climbing and looser limits for the others, to 0.04 eV/Å or for 80 steps. A band that passes a resting place is split there. A top image that hasn't settled is then moved on its own, by BFGS. A hop is given up if its ends relax to other places, if over 0.12 eV/Å is left on its top image, or if an atom jumps over 2.2 Å between images. In a larger cell BFGS relaxes each form and saddle to 0.01 eV/Å or for 110 steps, with a saddle kept from moving along its unstable mode, or along its band if none is found. It counts as lost there if its fastest atom's distance to one of its 4 nearest neighbours changes by over 0.3 Å. Any band still running 120 minutes into the search is stopped, and so is any relaxation at 180 minutes.", "Fixed settings of the denser bands in PET-OMat: up to 12 hops that still have no saddle, and may decide the easiest path or the barrier that was asked for, get such bands from two starts, and keep the lower. Those have 7 to 35 images between their ends, whatever number the run has set, and springs of 5 eV/Å². FIRE moves them whole for up to 250 steps, and only then do their top images climb, by BFGS. They are given up 220 minutes into the search, and in this potential the search's other two limits on time are 180 minutes longer than usual.", "Fixed settings of DFT's correction of a hop: it takes up to 10 quasi-Newton steps, which start from the potential's force constants and move no atom over 0.2 Å. They end once the next is predicted to change the energy by under 0.02 eV, or 0.06 after the last that is allowed, and that change is added. A saddle whose first forces reach 0.15 eV/Å (rms) is also tested by a step off it, if any step is left.", "The remaining notes are on the crystal's structure and ground state.", "In our tests on oxides of divalent Mn or Ni, the gap in r²SCAN with a U was mostly too narrow, by up to 1.8 eV.", "r²SCAN+U can choose the wrong magnetic order, or give one to a crystal that really has none."], "caution": "Some of these results are doubtful; see the notes after them.", "values": {"barrier_in_all_three_directions_eV": 1.62, "hops_calculated_in_DFT": [{"between": "form B and form D", "length_Å": 2.41, "saddle_above_the_lowest_form_eV": 1.23}, {"between": "form B and form D", "length_Å": 2.41, "saddle_above_the_lowest_form_eV": 1.23}, {"between": "form A and form B", "length_Å": 2.41, "saddle_above_the_lowest_form_eV": 1.62}, {"between": "form A and form C", "length_Å": 2.42, "saddle_above_the_lowest_form_eV": 1.63}], "energy_above_the_lowest_form_eV": {"form A": 0.0, "form C": 0.01, "form B": 0.02, "form D": 0.03}, "neighbours_of_the_atom_that_moves_farthest": {"at_the_limiting_saddle": "1 Mg at 1.83 Å, 1 Ni at 1.84 Å and 2 O at 1.72 to 1.91 Å", "nearest_other_atom_there": "Mg at 2.47 Å", "nearest_Mg_there_had_they_not_moved": "1.48 Å", "nearest_Mg_when_it_is_on_its_lattice_site": "4 at 2.10 Å"}, "size_correction_in_the_barrier_eV": -0.02, "by_the_learned_potential_alone": {"barrier_in_all_three_directions_eV": 1.36, "energies_along_the_limiting_hop_without_size_correction_eV": [0.0, 0.03, 0.21, 0.4, 0.75, 1.25, 1.39, 0.85, 0.46, 0.28, 0.12, 0.03], "limiting_hop_bows_by_Å": 0.4}}, "structure": {"cell": {"a": 4.203, "c": 8.399}, "sites": [["Mg", "1a", 0, 0, 0], ["Mg", "1b", 0, 0, 0.5], ["Mg", "1c", 0.5, 0.5, 0], ["Mg", "4i", 0, 0.5, 0.2513], ["Ni", "1d", 0.5, 0.5, 0.5], ["O", "2e", 0, 0.5, 0.5], ["O", "2f", 0, 0.5, 0], ["O", "2g", 0, 0, 0.2508], ["O", "2h", 0.5, 0.5, 0.2491]], "relaxed_in": "r²SCAN+U (U = 2.4 eV on Ni)", "starting_structure": "a calculated one, made by putting other elements into a structure from the Materials Project or the Crystallography Open Database and relaxing it with the learned potential PET-OMat"}, "ground_state": {"method": "r²SCAN+U", "program": "dft", "energy_above_hull_meV_per_atom": 1, "magnetic_order": "antiferromagnetic"}, "notes_on_the_results": {"notes": ["As the potential relaxes it, without DFT, the interstitial can rest in several forms. Form A is at (0.10, 0.41, 0.45), with 1 Ni at 1.88 Å, 2 Mg at 1.93 Å and 1 O at 1.42 Å. Form B, which is 0.05 eV higher, is at (0.41, 0.41, 0.30), with 1 Ni at 1.89 Å, 2 Mg at 1.93 Å and 1 O at 1.42 Å. Form C, which is 0.05 eV higher, is at (0.40, 0.40, 0.20), with 3 Mg at 1.92 Å and 1 O at 1.42 Å. Form D, which is 0.07 eV higher, is at (0.10, 0.41, 0.05), with 3 Mg at 1.92 Å and 1 O at 1.43 Å.", "The path passes a resting place that DFT didn't calculate, and that the potential, on a structure that it alone relaxed, puts within 0.23 eV of the lowest form. If DFT had it lower than that form, the barrier would be higher by the difference. For the lowest interstitial, the other forms and 2 of the other saddles, DFT's energy is that of a structure which the potential relaxed and DFT didn't, since DFT's forces on it were already small. The path also needs 2 other kinds of hop, with lower saddles, which this calculation left to the potential.", "The supercell's net moment is 0.0 μB with the interstitial at rest, and 0.0 at the saddle. Each was started from one pattern of spins, and other states of the spins or orbitals, which weren't searched, could shift the barrier.", "On the potential's interstitial and saddle, r²SCAN+U found forces of 0.12 eV/Å (rms). Relaxing the saddle in r²SCAN+U moved atoms by up to 0.09 Å. That took 1 step for the saddle.", "Of 40 candidate hops, the potential has a finished band for 37. With no correction for the cell's size, it has the limiting hop's top at 1.39 eV. The lowest hops that this calculation left to the potential are one from form D to form D, of 0.71 Å along ⟨221⟩, with its top at 0.26 eV; one from form A to form A, of 0.71 Å along ⟨221⟩, at 0.28 eV; another from form D to form D, of 0.71 Å along ⟨221⟩, at 0.28 eV. Those with no finished band include one from form A to form A, of 0.71 Å along ⟨221⟩, whose roughly relaxed middle lies at 0.00 eV.", "No barrier is given for the easiest path, since one candidate hop's saddle wasn't reached or wasn't sought, and the learned potential's rough energy halfway along it, 0.07 eV in this supercell, leaves open that this hop gives a lower path, once 0.05 eV is allowed for that energy's error.", "For such a defect a potential can be much farther from DFT than for a simple ion in a salt. To the potential this lattice is squeezed, with a mean pressure of 5.7 GPa, which can shift its own values. PET-OMat learned the oxides and fluorides of Ni with a Hubbard U. PET-OMat takes no spins as input, and learned mostly from parallel ones.", "In the supercell the potential has 1.12 eV for the saddle that limits its own easiest path, and on the same structures, with no atom moved, a second potential, MACE-MPA-0, has 0.83 eV."]}, "run_times": {"this_property": ["The learned potential PET-OMat, relaxations and nudged elastic bands for an interstitial's hops, then single points of the smaller cell in MACE-MPA-0 (65 atoms, at least 37 paths, minima and saddles relaxed again with 321 atoms): 85 min on 16 vCPUs (AMD EPYC).", "The learned potential PET-OMat, finite-difference Hessian to precondition DFT's steps, 8 runs (65 atoms): 38 to 57 s each on 4 vCPUs (AMD EPYC), summing to 6.8 min.", "r²SCAN+U single point, 11 runs (65 atoms, 1 k-point, spin-polarised): 21 to 41 s each on 4 vCPUs, summing to 5.0 min.", "Together these used 23 vCPU-hours."]}}